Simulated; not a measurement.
{"formula": "Sr2NdTaO6", "space_group": "P2_1/c", "property": "point defect", "of": {"defect": "N on O's site", "site": ["O", "4e", 0.3732, 0.2729, 0.555]}, "method": {"name": "DD-RSH-CAM supercell at one k-point, with the atoms held where r²SCAN left them after a search in PBEsol, and corrected for its size", "program": "VASP 6.6.1, with our DFT code for the band gap and the permittivities, and pydefect 0.10.1 for the correction", "known_error": "Four deep acceptors' levels were 0.4 to 1.2 eV deeper than measured."}, "notes": ["Only the nearest neighbours are listed, so longer bonds may be left out.", "The remaining notes are on the crystal's structure and ground state.", "Nd is calculated as trivalent, with its 4f electrons held in the core, so their moment and levels are left out. Its PAW file is pslibrary's, regenerated with an added f projector that was set by agreement with VASP.", "The gap in r²SCAN is usually too narrow, but the 4f levels that are left out, above all Pr's and Tb's, can really lie inside a wide gap, and make the real one narrower still.", "The ground state's values with spin–orbit coupling are our DFT code's without it, plus the changes that VASP finds in r²SCAN, since our DFT code can't add it with our PAW files that hold 4f electrons in the core."], "caution": "Some of these results are doubtful; see the notes after them.", "values": {"host_band_gap_eV": 6.64, "stable_charges": null, "transition_levels": [{"charges": "+3/+2", "above_valence_band_eV": 2.15, "below_conduction_band_eV": 4.5}, {"charges": "+2/0", "above_valence_band_eV": null, "below_conduction_band_eV": null}, {"charges": "0/-1", "above_valence_band_eV": 3.12, "below_conduction_band_eV": 3.52}]}, "structure": {"cell": {"a": 5.871, "b": 6.015, "c": 10.203, "beta": 124.82}, "sites": [["Sr", "4e", 0.2604, 0.0443, 0.7487], ["Nd", "2a", 0, 0, 0], ["Ta", "2d", 0.5, 0, 0.5], ["O", "4e", 0.1772, 0.0352, 0.2722], ["O", "4e", 0.2735, 0.6863, 0.0469], ["O", "4e", 0.3732, 0.2729, 0.555]], "relaxed_in": "r²SCAN", "starting_structure": "a measured one from the Crystallography Open Database"}, "ground_state": {"method": "r²SCAN", "program": "our DFT code", "energy_above_hull_meV_per_atom": 0, "magnetic_order_without_4f_moments": "none"}, "notes_on_the_results": {"notes": ["Charges from +3 to −1 were calculated, in a supercell of 80 atoms whose images lie 11.7 Å apart. There, at one mean-value k-point, away from Γ, VASP relaxed 22 defect structures with PBEsol, and then, with r²SCAN, the best at each charge that the defect held. A relaxation stops, often at its first step in the second functional, once it is predicted to gain under 4 meV more in the first or 8 meV in the second, and that gain is counted. One that runs out of steps may have up to 50 meV left. The size correction (after Kumagai and Oba) uses a static permittivity of 27 to 36 by axis. Of three sites it is on the one that is lowest at a charge of −1, by 0.02 and 0.07 eV in PBEsol. Its other charges were started only there, and on another site its levels may differ.", "VASP then ran DD-RSH-CAM on five of the defect's structures and on the perfect cell, with the atoms held. Those are the states that were stable in r²SCAN or might become so, and the hybrid hasn't tested any other charge. The valence-band top is the perfect cell's highest level, moved by r²SCAN's step from its k-point to the true top, and the gap of 6.6 eV is DD-RSH-CAM's by our DFT code. These values leave out spin–orbit coupling, which narrows the ground state's gap by 0.06 eV. The 4f electrons of Nd are held in the core, so any band edge, level or trapping that they would bring is left out. DD-RSH-CAM's share of exact exchange falls from 100% at short range to 24% at long range, which is the inverse of the crystal's electronic permittivity, and is half way between at 0.3 Å. Where a band edge is made of d levels whose shell isn't full, DD-RSH-CAM's gap can be far too wide: by 1 to 3 eV in the monoxides from MnO to NiO (Liu et al., 2020, J. Phys.: Condens. Matter 32, 015502). In our tests it is 0.7 eV too wide in TiO₂, whose shell is empty, and in LiCoO₂, whose cobalt has no moment, it is 6.5 eV where HSE06 gives 4.2.", "The study in r²SCAN has these doubts. The closed shell at a charge of +1 came out unstable beside a stable open one, from whose structure it wasn't started. So a lower form or spin of it may have been missed, and its energy and levels aren't settled. The hybrid ran only on its structures, so a level beside a charge of +1 isn't settled here either.", "As the Fermi level rises through the gap, the defect's charge seems to go from +3 to +2, then 0, then −1. (+3/+2) lies 2.15 eV above the valence-band top and 4.50 eV below the conduction-band bottom. (+2/0) isn't settled, and came out 3.00 eV above the valence-band top and 3.64 eV below the conduction-band bottom. It takes more than one electron at once (negative U), and there the charge +1 lies 0.15 eV higher. (0/−1) lies 3.12 eV above the valence-band top and 3.52 eV below the conduction-band bottom.", "Counting from the valence-band top, the study from r²SCAN's energies, in HSE06's gap of 5.3 eV, has (+3/+2) at 1.14 eV; (+2/0) at 1.90 eV; (0/−1) at 2.16 eV. That puts (+3/+2) 4.13 eV, (+2/0) 3.37 eV and (0/−1) 3.12 eV below HSE06's conduction-band bottom. Not all of that study's levels are settled.", "At a charge of −1, it has 1 Ta at 1.91 Å, 1 Nd at 2.34 Å and 1 Sr at 2.54 Å, where O had 1 Ta at 2.01 Å, 1 Nd at 2.36 Å and 1 Sr at 2.53 Å. At a charge of 0, with one unpaired electron and 73% of the atoms' spin on one N, it has 1 Ta at 2.07 Å, 1 Nd at 2.44 Å and 1 Sr at 2.58 Å, where O had 1 Ta at 2.01 Å, 1 Nd at 2.36 Å and 1 Sr at 2.53 Å. At a charge of +2, with one unpaired electron and 65% of the atoms' spin on one N, it has 1 O at 1.39 Å and 1 Ta at 2.11 Å, where O had 1 Ta at 2.01 Å, 1 Nd at 2.36 Å and 1 Sr at 2.53 Å (of which 1 Sr is now 3.67 Å away and 1 Nd is now 2.62 Å away), and lies 1.1 Å off the site. At a charge of +3, it has 2 O at 1.46 to 1.50 Å and 1 Ta at 2.07 Å, where O had 1 Ta at 2.01 Å, 1 Nd at 2.36 Å and 1 Sr at 2.53 Å (of which 1 Sr is now 4.01 Å away and 1 Nd is now 2.76 Å away), and lies 1.3 Å off the site.", "At a charge of +3, DD-RSH-CAM leaves a force of 1.0 eV/Å, net of any in the perfect cell, on an atom, so that state might gain up to some tenths of an eV by relaxing.", "In r²SCAN another spin lay about as low at a charge of +3. The hybrid wasn't run with that spin, so such a charge may be more stable than it seems here."]}, "run_times": {"this_property": ["Our DFT code, r²SCAN DFPT permittivity and Born charges with their ground state (20 atoms, 36 k-points, 144-point k-mesh for the field's response in a reduced basis): 2.5 min on 16 vCPUs (AMD EPYC).", "Our DFT code, RPA@r²SCAN dielectric matrix at one q-point with its ground state (20 atoms, 2 k-points, 1,234 empty bands, 150 eV screening cutoff): 32 s on 16 vCPUs (Intel Xeon).", "Our DFT code, DD-RSH-CAM single point (20 atoms, 24 k-points): 75 s on 16 vCPUs (Intel Xeon).", "Our DFT code, DD-RSH-CAM's screened stand-in single point with band energies (20 atoms, 24 k-points, bands at 4 k-points): 92 s on 16 vCPUs (AMD EPYC).", "Our DFT code, r²SCAN single point (20 atoms, 36 k-points): 9 s on 4 vCPUs (Intel Xeon 6975P-C).", "Our DFT code, HSE06 single point with band energies (20 atoms, 24 k-points, bands at 4 k-points): 97 s on 16 vCPUs (AMD EPYC).", "Our DFT code, r²SCAN single point with band energies (20 atoms, 64 k-points, bands at 4 k-points): 29 s on 4 vCPUs (AMD EPYC).", "Our DFT code, r²SCAN DFPT Γ-point phonons, permittivity and Born charges with their ground state (20 atoms, 36 k-points, 144-point k-mesh for the field's response in a reduced basis): 9.6 min on 16 vCPUs (AMD EPYC).", "pydefect, finite-size charge corrections, 28 runs: 1 to 4 s each on 4 vCPUs (AMD EPYC), summing to 69 s.", "Its runs, timed or not, include those on the perfect crystal, and the semilocal search for the defect's structures."]}}